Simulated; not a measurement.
{"material": "Fm-3m ZrN(100) on P2₁3 PdGa(100)", "family": "joints between two conductors", "design": {"substrate": "PdGa", "film": "ZrN", "fit": 1}, "method": "One abrupt interface between two stoichiometric slabs in vacuum, at 0 K, with the film strained to the substrate. Indices are on the axes of each space group's standard setting. Each crystal was relaxed beforehand in r²SCAN+rVV10 in VASP. The learned potential PET-MAD ranked its faces and endings, and with D3 chose the arrangement, and but for magnetic metals and some other magnets set the film's thinning and inner displacements and each slab's far face, which DFT holds as they are. r²SCAN+rVV10 in our DFT code (PAW, 480 eV, dipole correction) relaxed up to 6 Å on each side of the interface, and the same atoms of each slab alone, for up to three pairs of endings. The values are those of the pair with the highest work of separation less the cost of its two cuts, which is the potential's less what the bare slabs gain in DFT.", "check_against_measurements": {"summary": "The works were compared with published values for 30 pairs. The 6 pairs of solid elements, whose values rest on estimated surface energies, were 0.27 J/m² off (root mean square), but the 24 of a metal on a carbide, nitride or boride, mostly measured as liquid drops and then raised by 28% (the median by which the solid metals' calculated surface energies exceed their liquids' measured surface tensions), were 1.3 J/m² too high on average, and their differences hardly beat predicting none (1.15 against 1.26 J/m²). The work functions of 41 faces, nearly all of elements, were 0.31 eV off, and 0.11 eV too low on average. Works between other compounds, and the distance, are unchecked. About a fifth of the library was added after this comparison: most of its magnets, ordered alloys and semimetals, every crystal of over 24 atoms, and those with Pr, Nd or a noble gas.", "properties": {"work of separation": {"bar": "missed, with an error in a change of 1.18 J/m², against a bar of 0.45 and 1.44 for predicting no change", "least_change_taken_as_resolved": "1.45 J/m²"}, "contact potential": {"bar": "missed, with an error in a change of 0.41 eV, against a bar of 0.30 and 0.82 for predicting no change", "least_change_taken_as_resolved": "0.45 eV"}}}, "warnings": ["Nothing tests how far the two crystals would react in time, or whether this interface could be grown. Other faces, endings or oxygen contents can give very different values."], "substrate": {"formula": "PdGa", "space_group": "P2_13", "lattice_lengths_A": [4.889, 4.889, 4.889], "face": "(100)", "cells_in_the_ending": 1, "outer_planes_before_relaxing": "PdGa, PdGa at 1.0 Å, PdGa at 2.5 Å", "on_the_relaxed_bare_face": "each element's outermost atom lies at a depth of 0.0 Å for Ga and 0.0 Å for Pd", "bare_work_function_eV": 4.55}, "film": {"formula": "ZrN", "space_group": "Fm-3m", "lattice_lengths_A": [4.58, 4.58, 4.58], "face": "(100)", "cells_in_the_ending": 1, "outer_planes_before_relaxing": "ZrN, ZrN at 2.3 Å", "on_the_relaxed_bare_face": "each element's outermost atom lies at a depth of 0.0 Å for N and 0.2 Å for Zr", "note": "The lattice lengths are the unstrained crystal's, and the bare levels the strained film's.", "bare_work_function_eV": 2.16}, "fit": "9 cells of ZrN(100) on 4 of PdGa(100), with [01-1] along [010], in 95.6 Å² and 188 atoms; the film is strained by +0.7% and +0.7% in the plane and +0.0% along its normal", "values": {"work_of_separation_J_per_m2": 1.86, "shortest_distance_across_A": 2.35, "contact_potential_eV": -2.39}, "standard_errors": {}, "definitions": {"work_of_separation_J_per_m2": "The energy to part the interface into two relaxed slabs, with the film still strained.", "shortest_distance_across_A": "The shortest distance between an atom of the substrate and one of the film.", "contact_potential_eV": "The film's work function less the substrate's, on the bare faces that join."}, "search": ["the learned potential PET-MAD, with D3's dispersion, relaxed 32 placings, and has a work of separation of 1.87 J/m² for this one", "PdGa ends, before relaxing and in one cell of its face, in PdGa, PdGa at 1.0 Å, PdGa at 2.5 Å", "ZrN ends, before relaxing and in one cell of its face, in ZrN, ZrN at 2.3 Å"], "other_endings": [], "bonding": "shortest distance across 2.35 Å (N–Ga, the film's atom first); contacts within 1.17 times their covalent radii and 0.7 Å of both atoms' shortest: N–Pd 1.0 per nm² at 2.38 Å, Zr–Pd 10.5 per nm² at 2.71–3.62 Å, Zr–Ga 9.4 per nm² at 2.77–3.43 Å", "structure": {"cell_A": [[9.779, 0.0, 0.0], [0.0, 9.779, 0.0], [0.0, 0.0, 38.4]], "symbols": "Pd Ga Ga Pd Pd Ga Ga Pd Pd Ga Ga Pd Pd Ga Ga Pd Pd Ga Ga Pd Pd Ga Ga Pd Pd Ga Ga Pd Pd Ga Ga Pd Pd Ga Ga Pd Pd Ga Ga Pd Pd Ga Ga Pd Pd Ga Ga Pd Pd Ga Ga Pd Pd Ga Ga Pd Pd Ga Ga Pd Pd Ga Ga Pd Pd Ga Ga Pd Pd Ga Ga Pd Pd Ga Ga Pd Pd Ga Ga Pd Zr N Zr N Zr N Zr N Zr N Zr N Zr N Zr N Zr N Zr N Zr N Zr N Zr N Zr N Zr N Zr N Zr N Zr N Zr N Zr N Zr N Zr N Zr N Zr N Zr N Zr N Zr N Zr N Zr N Zr N Zr N Zr N Zr N Zr N Zr N Zr N Zr N Zr N Zr N Zr N Zr N Zr N Zr N Zr N Zr N Zr N Zr N Zr N Zr N Zr N Zr N Zr N Zr N Zr N", "substrate_atoms": 80, "positions_from_the_learned_potential_A": [[0.78, 4.26, 7.01], [1.67, 1.85, 6.96], [3.24, 4.17, 7.65], [4.15, 1.75, 7.86], [1.73, 0.76, 9.35], [0.75, 3.23, 9.34], [4.11, 0.78, 10.22], [3.15, 3.18, 10.29], [0.7, 4.19, 11.7], [1.68, 1.68, 11.77], [3.18, 4.16, 12.63], [4.16, 1.71, 12.68], [1.73, 0.72, 14.19], [0.75, 3.2, 14.2], [4.16, 0.73, 15.11], [3.16, 3.13, 15.0], [0.66, 4.23, 16.57], [1.68, 1.73, 16.84], [3.11, 4.22, 17.18], [4.17, 1.84, 17.45], [0.78, 9.15, 7.01], [1.67, 6.74, 6.96], [3.24, 9.06, 7.65], [4.15, 6.64, 7.86], [1.73, 5.65, 9.35], [0.75, 8.12, 9.34], [4.11, 5.67, 10.22], [3.15, 8.07, 10.29], [0.7, 9.08, 11.7], [1.68, 6.57, 11.77], [3.18, 9.02, 12.67], [4.16, 6.64, 12.71], [1.73, 5.63, 14.17], [0.77, 8.09, 14.24], [4.13, 5.68, 15.09], [3.16, 8.07, 15.17], [0.68, 9.09, 16.62], [1.67, 6.64, 16.89], [3.25, 9.15, 17.46], [4.17, 6.53, 17.66], [5.67, 4.26, 7.01], [6.56, 1.85, 6.96], [8.13, 4.17, 7.65], [9.04, 1.75, 7.86], [6.62, 0.76, 9.35], [5.64, 3.23, 9.34], [9.0, 0.78, 10.22], [8.04, 3.18, 10.29], [5.59, 4.19, 11.7], [6.57, 1.68, 11.77], [8.08, 4.16, 12.62], [9.06, 1.73, 12.68], [6.6, 0.73, 14.16], [5.64, 3.21, 14.14], [9.03, 0.73, 15.03], [8.03, 3.17, 15.0], [5.61, 4.18, 16.52], [6.56, 1.7, 16.66], [8.0, 4.26, 17.31], [9.0, 1.84, 17.34], [5.67, 9.15, 7.01], [6.56, 6.74, 6.96], [8.13, 9.06, 7.65], [9.04, 6.64, 7.86], [6.62, 5.65, 9.35], [5.64, 8.12, 9.34], [9.0, 5.67, 10.22], [8.04, 8.07, 10.29], [5.59, 9.08, 11.7], [6.57, 6.57, 11.77], [8.07, 9.03, 12.65], [9.07, 6.65, 12.68], [6.6, 5.64, 14.14], [5.64, 8.12, 14.23], [9.02, 5.66, 15.01], [8.03, 8.09, 15.09], [5.7, 9.03, 16.72], [6.52, 6.6, 16.7], [8.08, 9.19, 17.66], [8.98, 6.7, 17.4], [4.64, 9.29, 31.24], [6.27, 1.14, 31.44], [3.0, 1.14, 29.07], [4.64, 9.29, 29.1], [4.63, 9.29, 26.79], [3.0, 7.66, 26.79], [3.0, 1.14, 24.5], [4.63, 9.29, 24.5], [4.65, 9.29, 22.22], [3.01, 1.14, 22.16], [2.98, 1.11, 19.91], [4.68, 9.29, 20.06], [7.9, 9.29, 31.24], [9.53, 1.14, 31.44], [6.26, 1.14, 29.07], [7.9, 9.29, 29.1], [7.89, 9.29, 26.79], [6.26, 7.66, 26.79], [6.26, 1.14, 24.5], [7.89, 9.29, 24.5], [7.88, 9.29, 22.21], [6.27, 1.14, 22.1], [6.24, 1.13, 19.76], [7.91, 9.28, 19.93], [1.38, 9.29, 31.24], [3.01, 1.14, 31.44], [9.52, 1.14, 29.07], [1.38, 9.29, 29.1], [1.38, 9.29, 26.79], [9.52, 7.66, 26.79], [9.52, 1.14, 24.5], [1.38, 9.29, 24.5], [1.37, 9.29, 22.25], [9.51, 1.14, 22.16], [9.58, 1.12, 19.91], [1.35, 9.29, 20.03], [4.64, 6.03, 31.24], [6.27, 7.66, 31.44], [3.0, 7.66, 29.07], [4.64, 6.03, 29.1], [4.63, 6.03, 26.79], [3.0, 4.4, 26.79], [3.0, 7.66, 24.5], [4.63, 6.03, 24.5], [4.65, 6.04, 22.23], [3.01, 7.66, 22.17], [2.96, 7.68, 19.95], [4.65, 6.04, 19.97], [7.9, 6.03, 31.24], [9.53, 7.66, 31.44], [6.26, 7.66, 29.07], [7.9, 6.03, 29.1], [7.89, 6.03, 26.79], [6.26, 4.4, 26.79], [6.26, 7.66, 24.5], [7.89, 6.03, 24.5], [7.89, 6.02, 22.21], [6.27, 7.66, 22.11], [6.25, 7.66, 19.78], [7.86, 6.04, 20.02], [1.38, 6.03, 31.24], [3.01, 7.66, 31.44], [9.52, 7.66, 29.07], [1.38, 6.03, 29.1], [1.38, 6.03, 26.79], [9.52, 4.4, 26.79], [9.52, 7.66, 24.5], [1.38, 6.03, 24.5], [1.36, 6.02, 22.24], [9.51, 7.65, 22.16], [9.57, 7.65, 19.93], [1.38, 6.02, 20.02], [4.64, 2.77, 31.24], [6.27, 4.4, 31.44], [3.0, 4.4, 29.07], [4.64, 2.77, 29.1], [4.63, 2.77, 26.79], [3.0, 1.14, 26.79], [3.0, 4.4, 24.5], [4.63, 2.77, 24.5], [4.65, 2.76, 22.21], [3.02, 4.4, 22.16], [2.98, 4.42, 19.95], [4.65, 2.76, 19.97], [7.9, 2.77, 31.24], [9.53, 4.4, 31.44], [6.26, 4.4, 29.07], [7.9, 2.77, 29.1], [7.89, 2.77, 26.79], [6.26, 1.14, 26.79], [6.26, 4.4, 24.5], [7.89, 2.77, 24.5], [7.89, 2.77, 22.2], [6.26, 4.4, 22.11], [6.27, 4.4, 19.82], [7.86, 2.75, 20.0], [1.38, 2.77, 31.24], [3.01, 4.4, 31.44], [9.52, 4.4, 29.07], [1.38, 2.77, 29.1], [1.38, 2.77, 26.79], [9.52, 1.14, 26.79], [9.52, 4.4, 24.5], [1.38, 2.77, 24.5], [1.36, 2.77, 22.23], [9.51, 4.4, 22.11], [9.53, 4.4, 19.79], [1.39, 2.77, 20.02]], "relaxed_positions_A": [[0.78, 4.26, 7.01], [1.67, 1.85, 6.96], [3.24, 4.17, 7.65], [4.15, 1.75, 7.86], [1.73, 0.76, 9.35], [0.75, 3.23, 9.34], [4.11, 0.78, 10.22], [3.15, 3.18, 10.29], [0.7, 4.19, 11.7], [1.68, 1.68, 11.77], [3.2, 4.15, 12.64], [4.18, 1.72, 12.71], [1.75, 0.7, 14.19], [0.75, 3.21, 14.21], [4.17, 0.77, 15.15], [3.14, 3.12, 15.04], [0.64, 4.26, 16.57], [1.71, 1.76, 16.85], [3.09, 4.31, 17.17], [4.21, 1.96, 17.56], [0.78, 9.15, 7.01], [1.67, 6.74, 6.96], [3.24, 9.06, 7.65], [4.15, 6.64, 7.86], [1.73, 5.65, 9.35], [0.75, 8.12, 9.34], [4.11, 5.67, 10.22], [3.15, 8.07, 10.29], [0.7, 9.08, 11.7], [1.68, 6.57, 11.77], [3.19, 9.03, 12.67], [4.17, 6.66, 12.73], [1.76, 5.62, 14.17], [0.79, 8.09, 14.24], [4.16, 5.71, 15.09], [3.16, 8.06, 15.24], [0.69, 9.12, 16.62], [1.67, 6.66, 16.93], [3.26, 9.23, 17.49], [4.2, 6.59, 17.7], [5.67, 4.26, 7.01], [6.56, 1.85, 6.96], [8.13, 4.17, 7.65], [9.04, 1.75, 7.86], [6.62, 0.76, 9.35], [5.64, 3.23, 9.34], [9.0, 0.78, 10.22], [8.04, 3.18, 10.29], [5.59, 4.19, 11.7], [6.57, 1.68, 11.77], [8.08, 4.16, 12.62], [9.07, 1.75, 12.68], [6.62, 0.71, 14.16], [5.63, 3.22, 14.18], [9.03, 0.72, 15.0], [8.02, 3.16, 15.03], [5.61, 4.24, 16.57], [6.55, 1.74, 16.67], [8.01, 4.29, 17.3], [9.04, 1.83, 17.33], [5.67, 9.15, 7.01], [6.56, 6.74, 6.96], [8.13, 9.06, 7.65], [9.04, 6.64, 7.86], [6.62, 5.65, 9.35], [5.64, 8.12, 9.34], [9.0, 5.67, 10.22], [8.04, 8.07, 10.29], [5.59, 9.08, 11.7], [6.57, 6.57, 11.77], [8.08, 9.03, 12.64], [9.08, 6.66, 12.7], [6.62, 5.63, 14.14], [5.63, 8.13, 14.23], [9.02, 5.67, 15.01], [8.01, 8.08, 15.12], [5.67, 9.1, 16.72], [6.51, 6.64, 16.68], [8.08, 9.22, 17.62], [8.99, 6.75, 17.42], [4.63, 9.29, 31.23], [6.26, 1.14, 31.43], [3.0, 1.14, 29.05], [4.63, 9.29, 29.08], [4.63, 9.29, 26.78], [3.0, 7.66, 26.78], [3.0, 1.14, 24.49], [4.63, 9.29, 24.49], [4.65, 9.29, 22.23], [3.0, 1.15, 22.15], [2.97, 1.09, 19.9], [4.69, 9.29, 20.07], [7.89, 9.29, 31.23], [9.52, 1.14, 31.43], [6.26, 1.14, 29.05], [7.89, 9.29, 29.08], [7.89, 9.29, 26.78], [6.26, 7.66, 26.78], [6.26, 1.14, 24.49], [7.89, 9.29, 24.49], [7.87, 9.29, 22.22], [6.26, 1.14, 22.11], [6.24, 1.13, 19.79], [7.9, 9.28, 19.96], [1.37, 9.29, 31.23], [3.0, 1.14, 31.43], [9.52, 1.14, 29.05], [1.37, 9.29, 29.08], [1.37, 9.29, 26.78], [9.52, 7.66, 26.78], [9.52, 1.14, 24.49], [1.37, 9.29, 24.49], [1.36, 9.3, 22.26], [9.51, 1.15, 22.15], [9.56, 1.14, 19.9], [1.31, 9.29, 20.05], [4.63, 6.03, 31.23], [6.26, 7.66, 31.43], [3.0, 7.66, 29.05], [4.63, 6.03, 29.08], [4.63, 6.03, 26.78], [3.0, 4.4, 26.78], [3.0, 7.66, 24.49], [4.63, 6.03, 24.49], [4.65, 6.03, 22.23], [3.0, 7.66, 22.16], [2.96, 7.71, 19.93], [4.64, 6.04, 19.98], [7.89, 6.03, 31.23], [9.52, 7.66, 31.43], [6.26, 7.66, 29.05], [7.89, 6.03, 29.08], [7.89, 6.03, 26.78], [6.26, 4.4, 26.78], [6.26, 7.66, 24.49], [7.89, 6.03, 24.49], [7.88, 6.02, 22.21], [6.26, 7.66, 22.12], [6.24, 7.67, 19.81], [7.84, 6.04, 20.02], [1.37, 6.03, 31.23], [3.0, 7.66, 31.43], [9.52, 7.66, 29.05], [1.37, 6.03, 29.08], [1.37, 6.03, 26.78], [9.52, 4.4, 26.78], [9.52, 7.66, 24.49], [1.37, 6.03, 24.49], [1.35, 6.02, 22.25], [9.51, 7.65, 22.16], [9.56, 7.66, 19.93], [1.38, 6.03, 20.03], [4.63, 2.77, 31.23], [6.26, 4.4, 31.43], [3.0, 4.4, 29.05], [4.63, 2.77, 29.08], [4.63, 2.77, 26.78], [3.0, 1.14, 26.78], [3.0, 4.4, 24.49], [4.63, 2.77, 24.49], [4.64, 2.76, 22.21], [3.0, 4.4, 22.15], [2.99, 4.41, 19.94], [4.65, 2.77, 19.97], [7.89, 2.77, 31.23], [9.52, 4.4, 31.43], [6.26, 4.4, 29.05], [7.89, 2.77, 29.08], [7.89, 2.77, 26.78], [6.26, 1.14, 26.78], [6.26, 4.4, 24.49], [7.89, 2.77, 24.49], [7.88, 2.78, 22.2], [6.26, 4.4, 22.11], [6.28, 4.4, 19.81], [7.85, 2.76, 19.99], [1.37, 2.77, 31.23], [3.0, 4.4, 31.43], [9.52, 4.4, 29.05], [1.37, 2.77, 29.08], [1.37, 2.77, 26.78], [9.52, 1.14, 26.78], [9.52, 4.4, 24.49], [1.37, 2.77, 24.49], [1.36, 2.78, 22.24], [9.51, 4.4, 22.11], [9.53, 4.41, 19.8], [1.38, 2.77, 20.02]], "largest_force_eV_per_A": 0.04}, "run_times": ["structure search with the learned potential PET-MAD and D3 (188 atoms): 198 s on 16 vCPUs (AMD EPYC).", "r²SCAN+rVV10 relaxation of a slab in our DFT code, 3 runs (80 to 188 atoms): 96 to 351 s each on 16 vCPUs (AMD EPYC, Intel Xeon).", "r²SCAN+rVV10 single point of a slab in our DFT code (188 atoms): 262 s on 60 vCPUs (Intel Xeon).", "r²SCAN+rVV10 single point of a slab in our DFT code, 2 runs (80 to 108 atoms): 115 to 118 s each on 16 vCPUs (AMD EPYC, Intel Xeon)."]}